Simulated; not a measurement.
{"formula": "NbTe4Br", "space_group": "C2/c", "property": "orbital make-up of the electronic states", "method": {"name": "r²SCAN+rVV10, with Löwdin's projections of the states", "program": "our DFT code", "known_error": "In our tests on 61 crystals, our DFT code and VASP agreed within 0.05 eV on a centre and 1 point on a share nine times in ten, but another choice of orbitals often changes a share by 10 to 60% of itself, and typically moves a centre by 0.1 eV, or by 0.3 for an early metal's d and 0.7 for a metal's p."}, "notes": ["Our DFT code projects the states on free atoms' orbitals, made orthogonal by Löwdin's method, and our own script averages over energy, so counts and shares are approximate.", "A shell's centre is the mean energy of the middle 80% of its filled states, over all its element's atoms, and its marks are the means around their 10% and 90% points. Its count includes its share of the bonds, so a formally empty shell has one too.", "Energies are from the valence-band top, and states are counted down to −17 eV. A shell may have gaps between its marks, so its centre is a mean and needn't be a level. Weight in a distant band can pull a mark far out, and the centre too.", "The shares of the highest filled and the lowest empty state are means over any states that are degenerate with them. Those within 0.3 eV can differ, since a flatter band nearby can outweigh that state.", "The rest of the states lies in shells that aren't named, such as most elements' outer s, or in no orbital, as between the atoms. Most metals' empty p shells aren't projected on, so their neighbours' counts and shares take in part of that weight.", "These states are calculated without spin–orbit coupling, which would split Br 4p and Te 5p."], "caution": "The crystal's structure or ground state is in some doubt; see the notes after the results.", "structure": {"cell": {"a": 8.894, "b": 13.27, "c": 6.696, "beta": 111.37}, "sites": [["Nb", "4e", 0, 0.0006, 0.25], ["Te", "8f", 0.0629, 0.1708, 0.5317], ["Te", "8f", 0.2457, 0.0825, 0.1183], ["Br", "4e", 0, 0.4224, 0.25]], "relaxed_in": "r²SCAN+rVV10", "starting_structure": "a calculated one from the Alexandria database"}, "values": {"filled_shells": {"Nb 4d": {"electrons_per_atom": 4.4, "centre_eV": null, "lower_mark_eV": null, "upper_mark_eV": -0.7}, "Te 5s": {"electrons_per_atom": 1.9, "centre_eV": -10.95, "lower_mark_eV": -12.7, "upper_mark_eV": -6.5}, "Te 5p": {"electrons_per_atom": 4.0, "centre_eV": -2.72, "lower_mark_eV": -5.3, "upper_mark_eV": -0.7}, "Br 4p": {"electrons_per_atom": 5.4, "centre_eV": -2.27, "lower_mark_eV": -4.4, "upper_mark_eV": -1.0}}, "shares_within_0.3_eV_of_the_valence_band_top_percent": {"Te 5p": 62, "Nb 4d": 27, "Br 4p": 7, "Te 5s": 1, "the rest": 2}, "shares_within_0.3_eV_of_the_conduction_band_bottom_percent": {"Te 5p": 70, "Nb 4d": 26, "Br 4p": 1, "Te 5s": 1, "the rest": 2}, "shares_of_the_highest_filled_state_percent": {"Te 5p": 65, "Nb 4d": 26, "Br 4p": 7, "Te 5s": 1, "the rest": 1}, "shares_of_the_lowest_empty_state_percent": {"Te 5p": 58, "Nb 4d": 35, "Te 5s": 2, "Br 4p": 1, "the rest": 3}}, "ground_state": {"method": "r²SCAN+rVV10", "program": "our DFT code", "energy_above_hull_meV_per_atom": 18, "magnetic_order": "none"}, "notes_on_the_results": {"notes": ["Part of Nb 4d lies far down, among the s bands, which pull its lower mark down to −7.4 eV, and can pull its centre too, which comes out at −2.32 eV, so neither is given as a value.", "The remaining notes are on the crystal's structure and ground state.", "In r²SCAN+rVV10, a gap as narrow as this crystal's is often half the real one, or less."]}, "run_times": {"this_property": ["Our DFT code, r²SCAN+rVV10 single point with density of states (12 atoms, 80 k-points, 576-point k-mesh for the density of states): 70 s on 16 vCPUs (Intel Xeon)."]}}